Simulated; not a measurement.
{"formula": "Na4Cu(P3O9)2·4H2O", "space_group": "P-1", "property": "band gap and magnetic moments under pressure", "method": {"name": "r²SCAN, from cells of slightly less and more volume with the shape and atoms relaxed, at 0 K", "program": "dft", "known_error": "In our tests of r²SCAN on nine mostly stiff crystals without moments, the gap's dE/d ln V was on average 1.0 eV from the measured one and its dE/dP 7 meV per GPa, though a soft crystal's error per GPa can be many times that, and those tests say nothing of a magnet's slopes."}, "notes": ["The remaining notes are on the crystal's structure and ground state.", "r²SCAN can choose the wrong magnetic order, or give one to a crystal that really has none."], "caution": "The crystal's structure or ground state is in some doubt; see the notes after the results.", "structure": {"cell": {"a": 7.048, "b": 7.827, "c": 8.332, "alpha": 85.3, "beta": 78.18, "gamma": 82.15}, "sites": [["Na", "2i", 0.1027, 0.321, 0.589], ["Na", "2i", 0.347, 0.4214, 0.2018], ["Cu", "1a", 0, 0, 0], ["H", "2i", 0.0406, 0.5879, 0.8351], ["H", "2i", 0.0533, 0.3944, 0.8913], ["H", "2i", 0.2445, 0.7882, 0.8086], ["H", "2i", 0.2607, 0.752, 0.9921], ["P", "2i", 0.2118, 0.0155, 0.2943], ["P", "2i", 0.3429, 0.7123, 0.4883], ["P", "2i", 0.4433, 0.2096, 0.8396], ["O", "2i", 0.0127, 0.5176, 0.1743], ["O", "2i", 0.0705, 0.935, 0.2197], ["O", "2i", 0.1646, 0.7912, 0.9213], ["O", "2i", 0.1743, 0.2001, 0.3294], ["O", "2i", 0.2255, 0.5848, 0.4453], ["O", "2i", 0.2348, 0.9059, 0.4623], ["O", "2i", 0.2365, 0.1865, 0.9052], ["O", "2i", 0.3992, 0.7002, 0.651], ["O", "2i", 0.4286, 0.977, 0.184], ["O", "2i", 0.4575, 0.2807, 0.6493], ["O", "2i", 0.4599, 0.6779, 0.0736]], "relaxed_in": "r²SCAN", "starting_structure": "a measured one from the Crystallography Open Database"}, "values": {"gap_slope_with_pressure_meV_per_GPa": -101, "gap_slope_with_log_volume_eV": 3.58, "least_direct_gap_slope_with_log_volume_eV": 3.46, "log_moment_slope_with_log_volume": null, "hydrostatic_bulk_modulus_GPa": 35.6}, "ground_state": {"method": "r²SCAN", "program": "dft", "energy_above_hull_meV_per_atom": 25, "band_gap_eV": 1.67, "magnetic_order": "ferromagnetic", "kind_of_order_is_decided_in_this_method": false}, "notes_on_the_results": {"notes": ["With 2% less and more volume (steps of 0.02 in ln V), and the shape and atoms relaxed, in the same magnetic order, the pressure changes by +0.76 and −0.67 GPa, which is a bulk modulus of 35.6 GPa. Each 1% of volume changes a by 0.37%, b by 0.43% and c by 0.23%, and the angles too.", "The r²SCAN gap changes by −69 meV when squeezed and by +75 meV when stretched, so dE/d ln V is 3.58 eV and dE/dP is −100.6 meV per GPa.", "The least direct gap changes by −66 meV when squeezed and by +73 meV when stretched, so its dE/d ln V is 3.46 eV and its dE/dP is −97.2 meV per GPa.", "The moments are too weak for a slope, at 0.027 μB per atom. From the squeezed cell to the stretched one, the integral of the spin density's size is 0.027, 0.027 and 0.027 μB per atom.", "The remaining notes are on the crystal's structure and ground state.", "The magnetic order is undecided, since the lowest states are too close to rank with confidence. The spins lie 7.0 Å or more apart and hardly couple, so they would be paramagnetic at all but the lowest temperatures.", "Without a U, the gap in r²SCAN of a compound with moments on an open d shell can be several times too narrow."]}, "run_times": {"this_property": ["r²SCAN relaxation in a fixed cell, 11 runs (41 atoms, 96 k-points, spin-polarised): from 58 s (2 steps) to 3.5 min (10 steps) on 16 vCPUs (AMD EPYC), summing to 25 min.", "r²SCAN single point with band energies, 3 runs (41 atoms, 96 k-points, spin-polarised): from 49 s (bands at 48 k-points) to 54 s (bands at 49 k-points) on 16 vCPUs (AMD EPYC), summing to 2.6 min.", "Together these used 7.4 vCPU-hours."]}}